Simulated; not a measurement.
{"formula": "Bi2O3", "space_group": "Pbcn", "property": "band gap", "method": {"name": "HSE06, without phonons or spin–orbit coupling, but for the values that name the coupling", "program": "dft", "known_error": "In our tests on 56 compounds of Tl, Pb or Bi, HSE06 without spin–orbit coupling missed the measured gap by 0.5 eV on average, and was usually too wide."}, "notes": ["HSE06's band edges were sought on its k-mesh, at points where the ground state's bands lie at or near their edges, and where its own levels pointed to a narrower gap. So a place that symmetry doesn't fix is usually taken from those bands, and is only rough.", "The change that spin–orbit coupling makes to the gap is from HSE06 made self-consistent with it.", "In our tests on 16 gaps under 4 eV, HSE06 with the coupling was 0.2 eV narrower than measured on average, and it can be 1 eV narrower in an ionic crystal.", "Coordinates of k are in the reciprocal axes of the conventional cell."], "values": {"band_gap_eV": 3.38, "gap_type": "indirect", "valence_top_at": "near k = (0, 0.07, 0)", "conduction_bottom_at": "near k = (0.28, 0.5, 0.3)", "least_direct_gap_eV": 3.8, "least_direct_gap_at": "near k = (0.06, 0.23, 0.17)", "band_gap_with_spin_orbit_eV": 3.0, "least_direct_gap_with_spin_orbit_eV": 3.43}, "measured": ["Measured on Bi2O3 (phase not stated): band gap 2.8 eV (300 K, direct).", "Measured on Bi2O3 (β, tetragonal, P-421c): band gap 2.58 eV.", "Measured on Bi2O3 (δ): band gap 2.75 eV (indirect)."], "structure": {"cell": {"a": 9.997, "b": 5.649, "c": 6.034}, "sites": [["Bi", "8d", 0.1029, 0.2463, 0.0333], ["O", "4c", 0, 0.5546, 0.25], ["O", "8d", 0.0998, 0.1284, 0.4063]], "relaxed_in": "r²SCAN+rVV10", "starting_structure": "a calculated one from the Alexandria database"}, "ground_state": {"method": "r²SCAN+rVV10", "program": "dft", "energy_above_hull_meV_per_atom": 48, "band_gap_eV": 2.7, "band_gap_with_spin_orbit_eV": 2.33, "magnetic_order": "none"}, "notes_on_the_results": {"notes": ["The remaining notes are on the crystal's structure and ground state.", "The crystal lies 48 meV per atom above another structure of this formula, a measured one (COD 1526458) in space group P2_1/c."]}, "run_times": {"this_property": ["HSE06 single point with band energies, 2 runs (20 atoms): 20 s (18 k-points, bands at 5 k-points) and 31 s (32 k-points, bands at 3 k-points) on 16 vCPUs (AMD EPYC).", "HSE06+SOC single point with band energies (20 atoms, 18 k-points, bands at 5 k-points): 96 s on 32 vCPUs (AMD EPYC).", "Together these used 65 vCPU-minutes."]}}